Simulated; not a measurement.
{"formula": "HfAu6Zn5", "space_group": "P2/m", "property": "Bader charges", "method": {"name": "r²SCAN, with Bader's analysis of the density", "program": "our DFT code", "known_error": "In our tests on over 100 crystals, our DFT code's and VASP's mean charges of an element differed by 0.01 e in the median, and by about 0.3 e at most, in perchlorates, where our DFT code's match a calculation with all the electrons."}, "notes": ["Sites are numbered by element in the order of the structure's list, and are given only where an element's atoms differ by 0.05 e or more.", "A Bader charge is not an oxidation state: in a salt it's usually smaller, and in an alloy it also counts how the atoms share the space.", "Our own script averages the atoms' charges, and gives any maximum of the density on a bond between two like atoms of a non-metal or metalloid to those atoms.", "Electrons between the atoms, as in an electride, count as an atom's unless the density has a maximum there.", "The values leave out spin–orbit coupling."], "values": {"mean_charges_e": {"Hf": 1.86, "Au": -0.79, "Zn": 0.57}, "charges_of_unlike_sites_e": {"Au1": -0.9, "Au2": -0.73, "Zn1": 0.5, "Zn2": 0.57, "Zn3": 0.61}, "mean_basin_volumes_Å3": {"Hf": 12.8, "Au": 20.8, "Zn": 11.8}}, "structure": {"cell": {"a": 4.538, "b": 6.413, "c": 7.1, "beta": 108.14}, "sites": [["Hf", "1a", 0, 0, 0], ["Au", "2j", 0.5, 0.2615, 0], ["Au", "4o", 0.1717, 0.2531, 0.3441], ["Zn", "1b", 0, 0.5, 0], ["Zn", "2m", 0.3377, 0, 0.6738], ["Zn", "2n", 0.3364, 0.5, 0.6724]], "relaxed_in": "r²SCAN", "starting_structure": "a calculated one from the Alexandria database"}, "ground_state": {"method": "r²SCAN", "program": "our DFT code", "energy_above_hull_meV_per_atom": 44, "magnetic_order": "none"}, "notes_on_the_results": {"notes": ["The remaining notes are on the crystal's structure and ground state.", "The crystal's structure is within 0.1 Å of space group Cmmm."]}, "run_times": {"this_property": ["Our DFT code, r²SCAN single point with Bader charges (12 atoms, 432 k-points): 20 s on 16 vCPUs (AMD EPYC)."]}}